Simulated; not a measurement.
{"film": "Ir", "face": "Ir(211)", "precursor": "Ir(C2H4)2(acac)", "co_reactants": ["N2H4"], "abbreviations": {"Hacac": "acetylacetone (enol), C5H8O2", "acac": "acetylacetonate, C5H7O2"}, "about": "A calculated cycle of thermal atomic layer deposition (ALD), in growth on one face of the film itself, so it says nothing of nucleation on another material. Its values are calculated, and use a measurement only where they say so. The precursor and the process may never have been tried, and volatility wasn't calculated. * marks an adsorbed species, (g) a gas and (s) a solid. Formulas show which atoms are joined, and no multiple bonds.", "caveat": "In rev-vdW-DF2's tests of this slab with Cl, CO and an adatom, a finer k-mesh than the energies' moved an energy of adsorption by up to 0.008 eV (0.4%), a wider cell (where the site was the same) by 0.009 eV (0.5%), and more held layers by 0.02 eV (1.2%), where the percentages are of those energies' mean size.", "series": ["Thermal ALD on Ir(211) with N2H4, in which the metal's precursor changes", "Thermal ALD on Ir(211) from Ir(C2H4)2(acac), in which the co-reactant changes", "Thermal ALD from Ir(C2H4)2(acac) and N2H4, in which the film or its face changes"], "conditions": "Ir(C2H4)2(acac) at 10 Pa for 2 s, then N2H4 at 100 Pa for 10 s, each followed by 5 s in vacuum.", "method": {"slab": "The slab was cut from the crystal at rev-vdW-DF2's lattice (a = 3.859 Å), and is 8.5 Å thick, with its lowest 50% of atoms held. It has (111) terraces three atoms wide, between (100) steps.", "dft": "Plane-wave PAW DFT in our DFT code. Each adsorbed fragment and each step was calculated alone on a slab about 11 to 14 Å wide. Learned potentials proposed poses and paths, and rev-vdW-DF2 gave the structures and the adsorbates' harmonic vibrations. r²SCAN+rVV10, optB88-vdW and RPBE are single points on those. optB88-vdW is close kin to rev-vdW-DF2, so their agreement shows little. RPBE has no dispersion, and can leave a molecule unbound on those structures, which acts as a false barrier to its landing, so its kinetics means little for bulky precursors.", "network": "The steps were listed by rule: the loss of each ligand, the scissions of small fragments, chosen transfers of H and of ligands, and the ways to volatile products. A step outside that list may be faster. A metal complex or silane that any of our cycles doses is taken only in the pose in which it lands, even where a step makes it on the face. Some have a form that is lower by 0.2 to about 2 eV, so such a step can be far too slow. A larger ligand breaks down only by the one or two routes that a rough search with the learned potential PET-MAD found easiest, and takes H in one order. That choice matters: for one Ru precursor, adding other cycles' carbon fragments cut the growth 7 to 600 times, and the precursor's own deposition thousands of times.", "rates": "Harmonic transition-state theory, on the adsorbates' own modes less a saddle's lowest, with those under 50 cm⁻¹ raised to that, and ideal gases with their full entropy. There's no tunnelling, and equivalent paths count once. Diffusion and a molecule's landing in its adsorbed state are assumed to have no barrier. An atom joins or leaves a solid, with no barrier, as a bare adatom. On a flat face a lone one usually lies well above the solid, so the last ligand may leave more easily at a real step or island. A metal atom can also do so with one of the face's O, as at a kink, and in a further run with one halogen. Either can give etching, which may or may not be real. Where DFT's layers of a compound film's own elements, or of Al or Zn, gather into islands, atoms also pass straight between those and the solids, which can speed etching as well as growth, though a step's values are a lone adatom's. Other atoms first have to leave theirs.", "simulation": "Our own mean-field rate equations, with 15 sites a nm² and nothing fitted to measurements, ran from the clean face for up to 100 cycles. Residues can go on building up for thousands, so even a growth that isn't marked as still changing may later fall, or stop. By-products never return, one with a metal, Si or B but no C or H leaves no faster than its vapour pressure in that functional allows (where it isn't also a reactant, and the calculated solids and 100 Pa of O2 can make it up; RPBE's is often many powers of ten above the others', and can give false etching), and the face keeps its structure. In a cycle, residues stay on top and block the face, and a solid that their chemical potentials favour is only noted. The precursor was also run by itself, on the steps that all its cycles on this face share, and once more with its metal's carbides, nitrides, oxides and phosphides free to grow and one atomic layer of the film within reach. Any carbon of its own can also become graphite, with no barrier, in a third such run, and in no other. In those three its own O, and its N except on a nitride, are crowded as its other fragments are. No other solid has a surface of its own, so the model can miss the growth of an oxide that ends a real window. The cycles ended sooner only where they repeated exactly, or were very slow to integrate. Any others are marked as still changing if their deposit varied by over 5% plus 0.005 atoms a nm² in the last 30, unless they swing. A swing's mean can depend on the time steps. Bare foreign adatoms that are under 1e-20 a site name no solid, unless the face also holds islands of them, or bare carbon chains.", "crowding": "A fragment's binding weakens as in DFT's layers of it, or of one with the same two or more atoms other than H, and steeply beyond the densest, which a small cell can make too sharp for a large ligand. Any other, and NH3, is raised by the layer's spreading pressure times its van der Waals footprint, and if it's volatile by at most its binding. Any attraction in DFT's layers is left out, unless single atoms gather into islands. A gas with a calculated vapour pressure counts as volatile above 1e-4 Pa, a sharp switch that can itself start or stop the growth. Only this cycle's own layers lend their curves, so another cycle on this face may crowd the same fragment differently. A molecule that may lie on top of the layer takes almost no room, so one that evaporates slowly can pile up past a layer. A metal complex's saddle is raised as its reactants are, and any other by the mean of its two sides. There are no hydrogen bonds between unlike species, so NH3 and H2O are hindered too much. In 5678 of our rev-vdW-DF2 calculations of a fragment or a saddle in a layer of another, made after this rule was chosen, the mean rise was 0.52 eV, and 0.80 eV by this rule, whose mean error was 0.50 eV (77% of the rises' mean size). 40% of those layers were of O, CO, Cl or F, and 75% on pure metals. A full layer can jam, since a step's products need their whole size in it, which can give a false lack of growth. Growth can be very sensitive to those sizes: making one residue 7% smaller cut one cycle's a hundredfold, and giving fragments that differ only in H their own sizes, in place of one, moved some onsets by over 200 K, in several functionals alike. The model also assumes that H crowds only H, that bare metal atoms crowd only each other, that a co-reactant's own O, N, halogen, Si, B, Al or Zn species crowd only each other (but for O beside a halide or oxide precursor), and that all the rest crowd each other. In DFT's layers those groups do crowd each other. The assumption stands in for a real layer's defects and for reactions on top of it, so the groups' amounts can add up to more than a real face holds. One further run has a single group. Where a layer was calculated in two cells, and its lone fragment binds more strongly in the wider one than in the narrower, that gain is left out, as is any smaller repulsion."}, "checks_against_measurements": ["This model missed our pass mark against published processes (70% of each outcome right, and temperatures within 50 K, better than guessing their median and 75% in order). So did an earlier version, whose cases guided its changes. It ran at its own doses, on flat faces, and is fitted to no case, but wasn't built blind to any. Growth counted, self-limited or not, at any temperature that the paper tried, unless one foreign solid stayed favoured. The figures are rev-vdW-DF2's. Its new cases are too few for a pass. Of 6 processes that grew the metal, it grew it in 3, but all of those are just old cases with one more dose. In 6 that grew an oxide or a nitride, it grew no metal, but nothing else either. For 7 precursors, its temperatures of decomposition were a mean 219 K from the published ones (42% of the absolute temperature; +162 K with its sign), or 120 K (23%; +40 K) if their carbon can become graphite, against 85 K for guessing their median. Many of the published ones are only upper bounds, and one is disputed. On the old cases, which are no test of the changes, it grew the metal in 19 of the 24 that did (RPBE in 4, and rev-vdW-DF2 in 2 if every adsorbate crowds every other), and wrongly in 3 of the 11 that didn't. It was off by 78 K (16%; +58 K) in 18 lowest reported temperatures of growth, against 47 K for guessing, and by 267 K (50%; +255 K) in 8 of decomposition, or 126 K (24%; +37 K) with graphite, against 86 K. Temperatures outside 50 to 650 °C count as those ends, and without graphite 9 of the 15 precursors didn't decompose below 650 °C. Most of the processes that grew the metal burn the ligands of Ru, Rh or Ir, and none confirms the model's growth from a chloride, or of a silicide or an aluminide.", "Against the tabulated enthalpies of 26 whole reactions of 12 precursors (halides, carbonyls and RuO₄), for each molecule of precursor, the mean absolute error was 1.57 eV (47% of the mean size) in rev-vdW-DF2, 1.59 (47%) in r²SCAN+rVV10, 1.94 (57%) in optB88-vdW and 1.76 (52%) in RPBE. Every one was too far uphill in every method, so the methods' spread doesn't show this error. VASP repeated three of them in all but RPBE, and was a further 0.05 to 0.36 eV uphill (2% to 13% of the error). In rev-vdW-DF2, 93 differences between them of over 0.3 eV (5.1 on average) were 15% off, and 95% had the right sign. So rev-vdW-DF2 missed our pass mark (0.5 eV and 15%). For 3 that burn two precursors' ligands, the mean absolute error was 5.53 eV (8.9% of the mean size) in rev-vdW-DF2, 4.46 (7.1%) in r²SCAN+rVV10, 5.67 (9.1%) in optB88-vdW and 4.88 (7.8%) in RPBE. So rev-vdW-DF2 missed our pass mark (the same).", "Against 15 barriers of small molecules on Ru, Rh, Ir and NiAl, derived from measurements (three are those of functionals that match molecular beams, one of them RPBE), the mean absolute error was 0.41 eV (46% of the mean size) in rev-vdW-DF2, 0.50 (55%) in r²SCAN+rVV10, 0.35 (39%) in optB88-vdW and 0.16 (18%) in RPBE. On average rev-vdW-DF2 put the 7 from the gas 0.56 eV (77%) too low, the 5 splittings on the surface 0.29 eV (31%) too low and the 3 recombinations 0.28 eV (22%) too high. In rev-vdW-DF2, 29 differences between them of over 0.2 eV (0.87 on average) were 58% off, and 86% had the right sign. So rev-vdW-DF2 missed our pass mark (0.2 eV and 25%, with differences under 50% off and 85% right in sign). RPBE met it. Trends between faces are barely tested. No measured case had a halogen, a precursor or a large ligand, or was on Mo or a silicide.", "Against 9 binding energies of H, O and small molecules on Ru, Rh and Ir, derived from measurements, the mean absolute error was 0.33 eV (29% of the mean size) in rev-vdW-DF2, 0.49 (43%) in r²SCAN+rVV10, 0.33 (29%) in optB88-vdW and 0.29 (25%) in RPBE. In rev-vdW-DF2, all of them were too strong. RPBE's error is mostly that of NH₃ and two alkanes, which it binds too weakly or not at all. In rev-vdW-DF2, 7 differences between them of over 0.2 eV (0.61 on average) were 25% off, and 100% had the right sign. So rev-vdW-DF2 missed our pass mark (0.2 eV and 25%, with differences under 50% off and 85% right in sign). Trends between faces are barely tested. No measured case had a halogen, a precursor or a large ligand, or was on Mo or a compound."], "this_network": {"fragments": 73, "steps": {"with a saddle": 110, "with no saddle on their lowest proposed path": 3}, "layers": 18}, "how_steps_are_given": "Each functional's list is the reaction energy and the barrier (electronic, in eV), and log10 of the rate constant per second at 200, 300 and 400 °C. All are for the bare face, and count from reactants that lie apart, so crowding changes them. A rate is the constant times each reactant's coverage, and a landing's is for one site at its dose's pressure. The bonds and the prefactor are rev-vdW-DF2's, and the prefactor goes with the electronic barrier at 300 °C. The lists of fastest steps rank only scissions, chosen transfers and desorption, and not additions or most other reverse steps, which may be faster.", "cycle": {"simulation": "rev-vdW-DF2's at 375 °C", "outcome": "self-limited growth", "its last cycle's balance for each Ir atom, to two figures, without traces but with side reactions, which an endless supply of gas can make huge": "Ir(C2H4)2(acac)(g) + 3.8e+06 N2H4(g) → Ir(s) + 1.4 C2H4(g) + 140 NHNH(g) + 3.9 HCN(g) + 2 CO(g) + 7.5e+06 H2(g) + 3.8e+06 N2(g) + 0.22 CH4(g) + 1600 NH3(g)", "route": "One closed route along that cycle's net flows, for one unit of Ir. Others run beside it, so its net reaction needn't be the balance.", "net": {"reaction": "Ir(C2H4)2(acac)(g) + N2H4(g) → Ir(s) + 5/2 C2H4(g) + 2 HCN(g) + 2 CO(g) + 7/2 H2(g)", "electronic energy, and free energy at 200, 300 and 400 °C with each gas at 1 bar, in eV": {"rev-vdW-DF2": [5.4, -1.35, -2.52, -3.68], "r²SCAN+rVV10": [6.18, -0.58, -1.74, -2.9], "optB88-vdW": [5.12, -1.63, -2.8, -3.96], "RPBE": [4.22, -2.54, -3.7, -4.86]}, "agreement": "The functionals agree on the sign at 300 °C, where they differ by up to 1.96 eV, or 73% of its mean size.", "by_other_methods": {"about": "Enthalpy at 298 K, partly from measurement. The gases and the solid's free atoms are in each method, in Gaussians, with rev-vdW-DF2's vibrations. The atoms condense by their elements' measured enthalpies of sublimation (CRC Handbook, 2000), and a compound forms from its elements in rev-vdW-DF2. It has no spin–orbit coupling, whose lowering of a heavy atom would put deposition further downhill. No rate or simulation uses it. Against the tabulated enthalpies of 12 reductions of gaseous halides and oxides by H₂, the mean absolute error was 0.46 eV (20% of the mean size) in ωB97M-V, 0.55 (23%) in ωB97M(2) and 0.35 (15%) in CCSD(T). So ωB97M-V missed our pass mark (0.5 eV and 15%). On the 26 reactions by which the slabs' methods were checked, the mean absolute error was 0.72 eV (21% of the mean size) in ωB97M-V, 0.85 (25%) in ωB97M(2) and 0.32 (9.4%) in CCSD(T). On the 3 that burn ligands, the mean absolute error was 1.68 eV (2.7% of the mean size) in ωB97M-V, 1.68 (2.7%) in ωB97M(2) and 0.32 (2.1%) in CCSD(T) (on the 1 that gave a value). No scored case had Rh or Ir.", "enthalpy_at_25_°C_eV": {"CCSD(T)": 3.34, "ωB97M-V": 3.64, "ωB97M(2)": 4.07}}}, "doses": [{"dose": "Ir(C2H4)2(acac)", "sum": "Ir(C2H4)2(acac)(g) → Ir(s) + 2 C2H4(g) + 2 CO(g) + 7/2 H2(g) + 3/2 C2*", "steps": [{"step": "Ir(C2H4)2(acac)(g) → Ir(C2H4)2(acac)*", "rev-vdW-DF2": [-3.2, 0.0, 3.6, 3.6, 3.6], "r²SCAN+rVV10": [-3.92, 0.0, 3.6, 3.6, 3.6], "optB88-vdW": [-3.1, 0.0, 3.6, 3.6, 3.6], "RPBE": [-0.46, 0.0, 1.6, 0.8, 0.2]}, {"step": "Ir(C2H4)2(acac)* → Ir(C2H4)2* + acac*", "note": "Its top is the highest of several saddles.", "rev-vdW-DF2": [-2.22, 0.04, 13.0, 13.1, 13.1], "r²SCAN+rVV10": [-2.28, 0.17, 12.3, 12.7, 13.0], "optB88-vdW": [-2.11, 0.0, 13.0, 13.1, 13.1], "RPBE": [-2.51, 0.0, 13.0, 13.1, 13.1], "bonds_at_the_saddle": "Ir–O 2.66 Å", "log10_prefactor": 13.5}, {"step": "acac* → CH3C(CH)O* + CH3CO*", "rev-vdW-DF2": [-0.55, 0.65, 6.5, 7.7, 8.5], "r²SCAN+rVV10": [-0.6, 0.68, 6.2, 7.4, 8.3], "optB88-vdW": [-0.56, 0.64, 6.7, 7.8, 8.6], "RPBE": [-0.72, 0.66, 6.5, 7.6, 8.5], "bonds_at_the_saddle": "C–C 2.10 Å", "log10_prefactor": 13.4}, {"step": "Ir(C2H4)2* → Ir(C2H4)* + C2H4*", "rev-vdW-DF2": [-0.76, 0.13, 11.2, 11.5, 11.7], "r²SCAN+rVV10": [-0.77, 0.11, 11.4, 11.7, 11.8], "optB88-vdW": [-0.78, 0.15, 11.0, 11.3, 11.5], "RPBE": [-0.96, 0.13, 11.2, 11.5, 11.7], "bonds_at_the_saddle": "Ir–C 2.31 Å", "log10_prefactor": 12.6}, {"step": "CH3C(CH)O* → CH3CO* + CH*", "rev-vdW-DF2": [-0.5, 1.0, 2.5, 4.3, 5.5], "r²SCAN+rVV10": [-0.59, 1.05, 2.0, 3.9, 5.2], "optB88-vdW": [-0.44, 1.09, 1.6, 3.5, 4.9], "RPBE": [-0.51, 1.11, 1.4, 3.4, 4.7], "bonds_at_the_saddle": "C–C 1.78 Å", "log10_prefactor": 13.1}, {"step": "Ir(C2H4)* → Ir* + C2H4*", "rev-vdW-DF2": [0.06, 0.67, 5.2, 6.5, 7.3], "r²SCAN+rVV10": [0.06, 0.67, 5.3, 6.5, 7.3], "optB88-vdW": [0.07, 0.67, 5.2, 6.5, 7.3], "RPBE": [0.22, 0.84, 3.5, 5.0, 6.1], "bonds_at_the_saddle": "Ir–C 3.08 Å", "log10_prefactor": 12.4}, {"step": "CH3CO* → CH2CO* + H*", "times": "2", "rev-vdW-DF2": [0.04, 1.0, 3.5, 5.1, 6.2], "r²SCAN+rVV10": [0.0, 0.93, 4.3, 5.7, 6.8], "optB88-vdW": [0.1, 1.11, 2.3, 4.1, 5.4], "RPBE": [0.13, 1.13, 2.2, 4.0, 5.3], "bonds_at_the_saddle": "C–H 1.49 Å", "log10_prefactor": 13.9}, {"step": "CH2CO* → CO* + CH2*", "times": "2", "rev-vdW-DF2": [-1.27, 0.03, 12.3, 12.3, 12.3], "r²SCAN+rVV10": [-1.44, 0.0, 12.6, 12.6, 12.6], "optB88-vdW": [-1.28, 0.05, 12.1, 12.2, 12.2], "RPBE": [-1.38, 0.02, 12.4, 12.4, 12.4], "bonds_at_the_saddle": "C–C 1.54 Å", "log10_prefactor": 12.6}, {"step": "C2H4* → C2H4(g)", "times": "2", "rev-vdW-DF2": [2.01, 2.01, -4.3, -0.7, 1.8], "r²SCAN+rVV10": [2.26, 2.26, -7.0, -2.9, -0.1], "optB88-vdW": [1.94, 1.94, -3.6, -0.1, 2.3], "RPBE": [1.32, 1.32, 3.0, 5.3, 7.0], "log10_prefactor": 17.0}, {"step": "CO* → CO(g)", "times": "2", "rev-vdW-DF2": [2.45, 2.45, -9.7, -5.3, -2.3], "r²SCAN+rVV10": [2.71, 2.71, -12.5, -7.6, -4.2], "optB88-vdW": [2.4, 2.4, -9.1, -4.8, -1.9], "RPBE": [2.14, 2.14, -6.4, -2.6, 0.1], "log10_prefactor": 16.2}, {"step": "CH2* → CH* + H*", "times": "2", "rev-vdW-DF2": [-0.4, 0.49, 8.3, 9.0, 9.6], "r²SCAN+rVV10": [-0.51, 0.47, 8.5, 9.3, 9.8], "optB88-vdW": [-0.3, 0.57, 7.5, 8.4, 9.0], "RPBE": [-0.27, 0.56, 7.5, 8.4, 9.1], "bonds_at_the_saddle": "C–H 1.22 Å", "log10_prefactor": 13.4}, {"step": "CH* → C* + H*", "times": "3/2", "rev-vdW-DF2": [0.05, 0.94, 4.4, 6.0, 7.1], "r²SCAN+rVV10": [-0.08, 0.89, 4.9, 6.4, 7.4], "optB88-vdW": [0.09, 0.99, 3.9, 5.5, 6.7], "RPBE": [0.12, 0.99, 3.9, 5.5, 6.7], "bonds_at_the_saddle": "C–H 1.51 Å", "log10_prefactor": 14.2}, {"step": "CH* + C* → CHC*", "times": "3/2", "rev-vdW-DF2": [-0.23, 1.12, 1.4, 3.5, 4.9], "r²SCAN+rVV10": [-0.16, 1.18, 0.8, 3.0, 4.5], "optB88-vdW": [-0.19, 1.12, 1.4, 3.4, 4.9], "RPBE": [-0.15, 1.17, 0.9, 3.0, 4.5], "bonds_at_the_saddle": "C–C 2.28 Å", "log10_prefactor": 13.3}, {"step": "CHC* → C2* + H*", "times": "3/2", "rev-vdW-DF2": [0.2, 1.07, 3.0, 4.9, 6.1], "r²SCAN+rVV10": [0.09, 1.04, 3.3, 5.1, 6.3], "optB88-vdW": [0.26, 1.13, 2.4, 4.3, 5.7], "RPBE": [0.26, 1.14, 2.4, 4.3, 5.6], "bonds_at_the_saddle": "C–H 1.53 Å", "log10_prefactor": 14.3}, {"step": "2 H* → H2*, with no saddle by assumption", "times": "7/2", "note": "Many starts of H2* fell apart as they relaxed on the learned potential PET-MAD, so the simulation lets it split and rejoin with no saddle, beside any path that has one. DFT didn't test that.", "reaction_energy_eV": {"rev-vdW-DF2": 1.48, "r²SCAN+rVV10": 1.76, "optB88-vdW": 1.35, "RPBE": 1.31}}, {"step": "H2* → H2(g)", "times": "7/2", "rev-vdW-DF2": [0.06, 0.06, 11.6, 11.6, 11.5], "r²SCAN+rVV10": [0.07, 0.07, 11.5, 11.5, 11.4], "optB88-vdW": [0.07, 0.07, 11.4, 11.4, 11.4], "RPBE": [-0.02, 0.0, 12.4, 12.2, 12.1], "log10_prefactor": 12.1}, {"step": "Ir* → Ir(s)", "reaction_energy_eV": {"rev-vdW-DF2": -0.52, "r²SCAN+rVV10": -0.51, "optB88-vdW": -0.49, "RPBE": -0.47}}]}, {"dose": "N2H4", "sum": "N2H4(g) + 3/2 C2* → 1/2 C2H4(g) + 2 HCN(g)", "steps": [{"step": "N2H4(g) → N2H4*", "rev-vdW-DF2": [-2.08, 0.0, 5.2, 5.1, 5.1], "r²SCAN+rVV10": [-2.34, 0.0, 5.2, 5.1, 5.1], "optB88-vdW": [-2.02, 0.0, 5.2, 5.1, 5.1], "RPBE": [-1.23, 0.0, 5.2, 5.1, 5.1]}, {"step": "N2H4* → 2 NH2*", "rev-vdW-DF2": [-2.42, 0.19, 12.2, 12.4, 12.6], "r²SCAN+rVV10": [-2.56, 0.28, 11.3, 11.7, 12.0], "optB88-vdW": [-2.44, 0.16, 12.6, 12.8, 12.9], "RPBE": [-2.45, 0.14, 12.8, 12.9, 13.1], "bonds_at_the_saddle": "N–N 1.78 Å", "log10_prefactor": 14.1}, {"step": "NH2* → NH* + H*", "times": "2", "rev-vdW-DF2": [0.11, 1.38, 0.6, 2.8, 4.4], "r²SCAN+rVV10": [0.07, 1.41, 0.3, 2.5, 4.1], "optB88-vdW": [0.14, 1.44, -0.1, 2.2, 3.9], "RPBE": [0.14, 1.51, -0.8, 1.6, 3.4], "bonds_at_the_saddle": "N–H 1.48 Å", "log10_prefactor": 14.9}, {"step": "NH* → H* + N*", "times": "2", "rev-vdW-DF2": [-0.14, 1.17, 2.2, 4.1, 5.4], "r²SCAN+rVV10": [-0.24, 1.15, 2.4, 4.2, 5.5], "optB88-vdW": [-0.11, 1.23, 1.5, 3.5, 4.9], "RPBE": [-0.13, 1.27, 1.0, 3.1, 4.6], "bonds_at_the_saddle": "N–H 1.41 Å", "log10_prefactor": 14.3}, {"step": "C2* + H* → CHC*", "times": "3/2", "rev-vdW-DF2": [-0.2, 0.87, 3.8, 5.4, 6.6], "r²SCAN+rVV10": [-0.09, 0.95, 2.9, 4.7, 6.0], "optB88-vdW": [-0.26, 0.87, 3.8, 5.4, 6.6], "RPBE": [-0.26, 0.87, 3.8, 5.4, 6.6], "bonds_at_the_saddle": "C–H 1.53 Å", "log10_prefactor": 13.1}, {"step": "CHC* → CH* + C*", "rev-vdW-DF2": [0.23, 1.35, -0.8, 1.7, 3.4], "r²SCAN+rVV10": [0.16, 1.33, -0.7, 1.8, 3.5], "optB88-vdW": [0.19, 1.31, -0.4, 1.9, 3.6], "RPBE": [0.15, 1.32, -0.5, 1.9, 3.6], "bonds_at_the_saddle": "C–C 2.28 Å", "log10_prefactor": 13.5}, {"step": "CH* → C* + H*", "values": "as above"}, {"step": "CHC* + H* → CH2C*", "times": "1/2", "rev-vdW-DF2": [0.62, 0.89, 3.4, 5.1, 6.3], "r²SCAN+rVV10": [0.75, 0.96, 2.7, 4.5, 5.8], "optB88-vdW": [0.48, 0.89, 3.4, 5.1, 6.3], "RPBE": [0.38, 0.88, 3.5, 5.1, 6.3], "bonds_at_the_saddle": "C–H 1.44 Å", "log10_prefactor": 12.9}, {"step": "CH2C* + H* → CH2CH*", "times": "1/2", "rev-vdW-DF2": [0.17, 0.72, 5.3, 6.7, 7.6], "r²SCAN+rVV10": [0.26, 0.78, 4.6, 6.1, 7.1], "optB88-vdW": [0.08, 0.72, 5.3, 6.6, 7.6], "RPBE": [0.07, 0.78, 4.7, 6.1, 7.2], "bonds_at_the_saddle": "C–H 1.36 Å", "log10_prefactor": 13.0}, {"step": "CH2CH* + H* → C2H4*", "times": "1/2", "rev-vdW-DF2": [0.37, 0.64, 6.0, 7.3, 8.1], "r²SCAN+rVV10": [0.5, 0.7, 5.4, 6.8, 7.7], "optB88-vdW": [0.31, 0.65, 5.9, 7.1, 8.0], "RPBE": [0.34, 0.64, 6.0, 7.2, 8.1], "bonds_at_the_saddle": "C–H 1.53 Å", "log10_prefactor": 12.9}, {"step": "C2H4* → C2H4(g)", "times": "1/2", "values": "as above"}, {"step": "C* + N* → CN*", "times": "2", "rev-vdW-DF2": [0.1, 1.28, -0.5, 1.8, 3.5], "r²SCAN+rVV10": [0.18, 1.38, -1.7, 0.9, 2.7], "optB88-vdW": [0.16, 1.32, -1.0, 1.5, 3.2], "RPBE": [0.27, 1.41, -1.9, 0.7, 2.5], "bonds_at_the_saddle": "C–N 2.09 Å", "log10_prefactor": 13.1}, {"step": "CN* + H* → HCN*", "times": "2", "rev-vdW-DF2": [0.4, 0.92, 3.3, 5.0, 6.3], "r²SCAN+rVV10": [0.54, 0.98, 2.7, 4.5, 5.8], "optB88-vdW": [0.24, 0.92, 3.3, 5.0, 6.2], "RPBE": [0.12, 0.92, 3.3, 5.0, 6.2], "bonds_at_the_saddle": "C–H 1.49 Å", "log10_prefactor": 13.1}, {"step": "HCN* → HCN(g)", "times": "2", "rev-vdW-DF2": [2.01, 2.01, -4.5, -0.9, 1.6], "r²SCAN+rVV10": [2.27, 2.27, -7.3, -3.2, -0.4], "optB88-vdW": [1.92, 1.92, -3.6, -0.1, 2.3], "RPBE": [1.42, 1.42, 1.8, 4.3, 6.0], "log10_prefactor": 16.7}]}]}, "competing_reactions": {"fastest_steps_of_each_reactant_and_ligand": {"Ir(C2H4)2(acac)*": [{"step": "Ir(C2H4)2(acac)* → Ir(C2H4)2* + acac*", "values": "as above"}, {"step": "Ir(C2H4)2(acac)* → Ir(C2H4)(acac)* + C2H4*", "note": "Its top is the highest of several saddles.", "rev-vdW-DF2": [-2.37, 0.22, 11.0, 11.5, 11.8], "r²SCAN+rVV10": [-2.45, 0.33, 9.9, 10.5, 11.0], "optB88-vdW": [-2.33, 0.14, 11.8, 12.2, 12.4], "RPBE": [-2.54, 0.0, 13.0, 13.1, 13.1], "bonds_at_the_saddle": "Ir–C 2.11 Å", "log10_prefactor": 13.4}, {"step": "Ir(C2H4)2(acac)* → Ir(CH3C(O)CC(CH3)O)(C2H4)2* + H*", "rev-vdW-DF2": [-1.66, 0.83, 6.0, 7.5, 8.5], "r²SCAN+rVV10": [-1.76, 0.93, 4.9, 6.6, 7.7], "optB88-vdW": [-1.49, 0.8, 6.4, 7.8, 8.8], "RPBE": [-1.42, 0.57, 8.8, 9.8, 10.5], "bonds_at_the_saddle": "C–H 1.52 Å", "log10_prefactor": 14.8}, {"step": "Ir(C2H4)2(acac)* → Ir(C2H4)2(acac)(g)", "rev-vdW-DF2": [3.2, 3.2, -14.2, -8.2, -4.0], "r²SCAN+rVV10": [3.92, 3.92, -21.9, -14.5, -9.4], "optB88-vdW": [3.1, 3.1, -13.1, -7.3, -3.2], "RPBE": [0.46, 0.46, 13.0, 13.1, 13.1], "log10_prefactor": 19.9}], "N2H4*": [{"step": "N2H4* → 2 NH2*", "values": "as above"}, {"step": "N2H4* → NH2NH* + H*", "rev-vdW-DF2": [-0.53, 0.66, 7.7, 8.6, 9.3], "r²SCAN+rVV10": [-0.63, 0.7, 7.3, 8.3, 9.0], "optB88-vdW": [-0.48, 0.7, 7.3, 8.3, 9.0], "RPBE": [-0.38, 0.75, 6.7, 7.8, 8.6], "bonds_at_the_saddle": "N–H 1.50 Å", "log10_prefactor": 14.4}, {"step": "acac* + N2H4* → Hacac* + NH2NH*", "rev-vdW-DF2": [0.07, 1.1, 2.8, 4.7, 6.0], "r²SCAN+rVV10": [0.03, 1.26, 1.2, 3.3, 4.9], "optB88-vdW": [0.1, 0.98, 4.1, 5.8, 7.0], "RPBE": [0.29, 0.95, 4.4, 6.0, 7.1], "bonds_at_the_saddle": "N–H 1.40 Å, O–H 1.13 Å", "log10_prefactor": 14.4}, {"step": "N2H4* → N2H4(g)", "rev-vdW-DF2": [2.08, 2.08, -4.2, -0.5, 2.0], "r²SCAN+rVV10": [2.34, 2.34, -6.9, -2.8, 0.1], "optB88-vdW": [2.02, 2.02, -3.5, 0.1, 2.5], "RPBE": [1.23, 1.23, 4.9, 7.0, 8.4], "log10_prefactor": 17.8}], "C2H4*": [{"step": "C2H4* → CH2CH* + H*", "rev-vdW-DF2": [-0.37, 0.27, 10.9, 11.2, 11.5], "r²SCAN+rVV10": [-0.5, 0.19, 11.7, 11.9, 12.0], "optB88-vdW": [-0.31, 0.34, 10.1, 10.6, 10.9], "RPBE": [-0.34, 0.3, 10.6, 11.0, 11.2], "bonds_at_the_saddle": "C–H 1.53 Å", "log10_prefactor": 13.6}, {"step": "C2H4* → 2 CH2*", "rev-vdW-DF2": [-0.19, 1.06, 2.4, 4.3, 5.7], "r²SCAN+rVV10": [-0.26, 1.05, 2.5, 4.4, 5.7], "optB88-vdW": [-0.18, 1.08, 2.1, 4.1, 5.5], "RPBE": [-0.22, 1.05, 2.5, 4.4, 5.7], "bonds_at_the_saddle": "C–C 2.05 Å", "log10_prefactor": 13.6}, {"step": "C2H4* → C2H4(g)", "values": "as above"}], "acac*": [{"step": "acac* → CH3C(O)CC(CH3)O* + H*", "rev-vdW-DF2": [-0.38, 0.55, 8.3, 9.2, 9.8], "r²SCAN+rVV10": [-0.44, 0.57, 8.1, 9.0, 9.7], "optB88-vdW": [-0.37, 0.57, 8.2, 9.1, 9.7], "RPBE": [-0.48, 0.51, 8.8, 9.6, 10.1], "bonds_at_the_saddle": "C–H 1.49 Å", "log10_prefactor": 14.1}, {"step": "acac* → CH3C(CH)O* + CH3CO*", "values": "as above"}, {"step": "acac* + N2H4* → Hacac* + NH2NH*", "values": "as above"}]}, "the_precursor_alone": {"about": "One dose and purge of the precursor on the clean face at 400 °C, in rev-vdW-DF2's simulation.", "gases_given_off_less_taken_up_per_nm2": {"H2(g)": 12, "CO(g)": 3.4, "Ir(C2H4)2(acac)(g)": -1.7, "C2H4(g)": 0.52, "CH2CO(g)": 0.016, "C2H2(g)": 0.0058}, "left_on_each_nm2": {"C2*": 5.5}, "one_of_its_routes": "Ir(C2H4)2(acac)(g) → Ir(s) + 2 C2H4(g) + 2 CO(g) + 7/2 H2(g) + 3/2 C2*", "steps": [{"step": "Ir(C2H4)2(acac)(g) → Ir(C2H4)2(acac)*", "values": "as above"}, {"step": "Ir(C2H4)2(acac)* → Ir(C2H4)2* + acac*", "values": "as above"}, {"step": "acac* → CH3C(O)CC(CH3)O* + H*", "values": "as above"}, {"step": "CH3C(O)CC(CH3)O* → CH3C(O)CC(CH2)O* + H*", "rev-vdW-DF2": [-0.12, 0.86, 4.5, 5.8, 6.7], "r²SCAN+rVV10": [-0.32, 0.89, 4.1, 5.5, 6.5], "optB88-vdW": [0.01, 0.89, 4.2, 5.6, 6.6], "RPBE": [0.61, 1.15, 1.4, 3.2, 4.6], "bonds_at_the_saddle": "C–H 1.93 Å", "log10_prefactor": 13.4}, {"step": "CH3C(O)CC(CH2)O* → CH3C(O)CC(CH)O* + H*", "rev-vdW-DF2": [-0.3, 0.63, 7.4, 8.3, 9.0], "r²SCAN+rVV10": [-0.48, 0.54, 8.4, 9.1, 9.7], "optB88-vdW": [-0.16, 0.77, 5.9, 7.1, 8.0], "RPBE": [-0.13, 0.81, 5.5, 6.8, 7.7], "bonds_at_the_saddle": "C–H 1.43 Å", "log10_prefactor": 13.9}, {"step": "CH3C(O)CC(CH)O* → CH2C(O)CC(CH)O* + H*", "rev-vdW-DF2": [-0.44, 0.71, 6.0, 7.1, 7.9], "r²SCAN+rVV10": [-0.49, 0.65, 6.6, 7.6, 8.3], "optB88-vdW": [-0.41, 0.79, 5.1, 6.3, 7.2], "RPBE": [-0.4, 0.91, 3.8, 5.3, 6.3], "bonds_at_the_saddle": "C–H 1.37 Å", "log10_prefactor": 13.3}, {"step": "CH2C(O)CC(CH)O* → CH2C(O)CCO* + CH*", "rev-vdW-DF2": [-0.09, 1.33, 0.4, 2.8, 4.5], "r²SCAN+rVV10": [-0.07, 1.38, -0.2, 2.3, 4.1], "optB88-vdW": [-0.05, 1.35, 0.2, 2.6, 4.3], "RPBE": [-0.26, 1.31, 0.6, 3.0, 4.6], "bonds_at_the_saddle": "C–C 2.25 Å", "log10_prefactor": 14.5}, {"step": "Ir(C2H4)2* → Ir(C2H4)* + C2H4*", "values": "as above"}, {"step": "CH2C(O)CCO* → CHC(O)CCO* + H*", "rev-vdW-DF2": [-0.11, 0.64, 8.2, 9.2, 9.9], "r²SCAN+rVV10": [-0.22, 0.67, 7.8, 8.9, 9.6], "optB88-vdW": [-0.02, 0.67, 7.8, 8.9, 9.6], "RPBE": [-0.21, 0.47, 10.0, 10.7, 11.2], "bonds_at_the_saddle": "C–H 1.48 Å", "log10_prefactor": 14.8}, {"step": "CHC(O)CCO* → CHC(C)O* + CO*", "rev-vdW-DF2": [-1.73, 0.51, 8.3, 9.2, 9.9], "r²SCAN+rVV10": [-1.87, 0.59, 7.5, 8.5, 9.3], "optB88-vdW": [-1.75, 0.46, 8.8, 9.6, 10.2], "RPBE": [-2.02, 0.45, 9.0, 9.8, 10.3], "bonds_at_the_saddle": "C–C 1.93 Å", "log10_prefactor": 13.7}, {"step": "CHC(C)O* → CCO* + CH*", "rev-vdW-DF2": [-0.02, 0.92, 4.3, 5.9, 7.1], "r²SCAN+rVV10": [-0.06, 0.97, 3.8, 5.5, 6.7], "optB88-vdW": [0.04, 0.9, 4.4, 6.1, 7.2], "RPBE": [0.0, 0.91, 4.3, 5.9, 7.1], "bonds_at_the_saddle": "C–C 2.20 Å", "log10_prefactor": 14.0}, {"step": "Ir(C2H4)* → Ir* + C2H4*", "values": "as above"}, {"step": "C2H4* → C2H4(g)", "times": "2", "values": "as above"}, {"step": "CCO* → CO* + C*", "rev-vdW-DF2": [-1.06, 0.35, 9.6, 10.2, 10.7], "r²SCAN+rVV10": [-1.23, 0.32, 9.9, 10.5, 10.9], "optB88-vdW": [-1.14, 0.31, 10.0, 10.6, 11.0], "RPBE": [-1.28, 0.14, 11.8, 12.0, 12.2], "bonds_at_the_saddle": "C–C 1.76 Å", "log10_prefactor": 13.3}, {"step": "CO* → CO(g)", "times": "2", "values": "as above"}, {"step": "CH* → C* + H*", "times": "1/2", "values": "as above"}, {"step": "CH* + C* → CHC*", "times": "3/2", "values": "as above"}, {"step": "CHC* → C2* + H*", "times": "3/2", "values": "as above"}, {"step": "2 H* → H2*, with no saddle by assumption", "times": "7/2", "values": "as above"}, {"step": "H2* → H2(g)", "times": "7/2", "values": "as above"}, {"step": "Ir* → Ir(s)", "values": "as above"}]}, "by_thermodynamics": {"about": "Each reactant's most favourable overall reaction by itself or with the film, whatever its rate, among the calculated solids and this network's gases, by rev-vdW-DF2's free energy at 300 °C.", "Ir(C2H4)2(acac)": {"reaction": "Ir(C2H4)2(acac)(g) → Ir(s) + 17/4 C(s) + CO2(g) + 15/4 CH4(g)", "electronic energy, and free energy at 200, 300 and 400 °C with each gas at 1 bar, in eV": {"rev-vdW-DF2": [-4.35, -6.82, -7.28, -7.73], "r²SCAN+rVV10": [-4.37, -6.84, -7.31, -7.76], "optB88-vdW": [-4.28, -6.75, -7.21, -7.66], "RPBE": [-4.21, -6.68, -7.14, -7.59]}, "agreement": "The functionals agree on the sign at 300 °C, where they differ by up to 0.17 eV, or 2% of its mean size."}, "N2H4": {"reaction": "N2H4(g) → 2 H2(g) + N2(g)", "electronic energy, and free energy at 200, 300 and 400 °C with each gas at 1 bar, in eV": {"rev-vdW-DF2": [-0.21, -1.88, -2.13, -2.38], "r²SCAN+rVV10": [-0.06, -1.73, -1.98, -2.23], "optB88-vdW": [-0.34, -2.0, -2.25, -2.51], "RPBE": [-0.4, -2.07, -2.32, -2.57]}, "agreement": "The functionals agree on the sign at 300 °C, where they differ by up to 0.34 eV, or 16% of its mean size."}}, "decomposition_in_the_gas": {"method": "Single points in Gaussian bases in our DFT code, on PBE0-D3(BJ) structures, for the single steps that a search with the learned potential OrbMol-v2 found likeliest. Saddles have transition-state theory's rates, and bonds that break without one a ceiling, from rejoining at every collision. The rates are for 10 Pa of the vapour in 100 Pa of N2, and are forward ones alone, so less is lost where the products rejoin. Surfaces, chains and routes of several steps aren't counted, and can be far faster. Against 5 measured rates of silanes' and aluminium alkyls' eliminations at high pressure, the rates were off by a mean factor of 18.1 in ωB97M-V, 19.8 in PBE0-D3(BJ) and 86.0 in r²SCAN-D4. As free-energy barriers, in ωB97M-V, 8 differences between them of over 0.2 eV (0.68 on average) were 29% off, and 100% had the right sign. So ωB97M-V missed our pass mark (tenfold, with differences under 50% off and 85% right in sign). No transition metal's rate was checked, nor the slowing at low pressure. These rates aren't in the simulation.", "Ir(C2H4)2(acac)": {"no_result": "It isn't given here."}, "N2H4": {"fastest_at_400_°C": "N2H4 → 2 NH2", "doubts": ["The total lacks N2H4 → NHNH + H2, which has no rate but may be faster."], "log10 of a ceiling on the calculated channels' forward rate per second at 200, 300 and 400 °C": {"ωB97M-V": [-16.7, -11.6, -8.0], "PBE0-D3(BJ)": [-16.1, -11.1, -7.6], "r²SCAN-D4": [-13.5, -9.0, -5.9], "ωB97M(2)": [-16.8, -11.7, -8.1], "CCSD(T)": [-15.6, -10.7, -7.3]}}}}, "simulated_growth": {"about": "Simulated every 25 °C. Growth is the metal's atoms a nm² in the last cycle, and counts from 0.15. It's unlimited, as in chemical vapour deposition, if it's over 30 or if a dose of the precursor by itself still deposits over a quarter as much after 200 to 1,900 s of it, on the shared steps, which lack any traps or routes that this cycle's add. That deposit may then still be changing, by tenfold or more. What one reactant deposits otherwise is named at about that share, and etching is a net loss of the metal. Such rates assume an endless supply of gas. Self-limited growth needn't be saturated, since the cycle may clear the residues that stop a reactant by itself. A window is where growth is self-limited, the metal's share of the deposit is within 9 at.% of the film's, the precursor doesn't go on depositing with its residues, and no foreign solid is named. One is named only if it's favoured at the end of every dose (in unlimited growth, of the precursor's), among the elements and the incomplete set of compounds, nearly all binary, that were calculated. The face also has to hold over one atom a nm² of each of its foreign elements, even if only in whole ligands, so a solid may be favoured within a window too. Of several, the one that gains most for each of its atoms is named, though another may be more stable. Where the cycles swing, and no solid passes that test in all of them, one that passes it in over half of them is named. All four functionals put every checked deposition from a halide, a carbonyl or RuO4 too far uphill, by about half of its enthalpy's mean size, so a lack of growth, or etching, may be false even where they agree.", "doubt": "In the model all sites are alike, and each fragment and top has the best place that was found, so on this face every site can act as the step's edge, and the terraces have no paths of their own. The precursor's carbon has no sink in the model's main runs, so any that stays shuts the face, and limits the growth by assumption. A lack of deposition by the precursor alone, or a window's upper end, is therefore no sign that it's stable. In the other limit, if its carbon can also become graphite with no barrier, which may be too easy, the precursor alone first goes on depositing at 200 °C in rev-vdW-DF2. Only bare C atoms and chains become graphite, so any other fragments can jam the face, and delay that by over 100 K.", "rev-vdW-DF2": {"outcomes": {"50 to 150 °C": "no growth of Ir, with solid C favoured", "175 to 300 °C": "self-limited growth, with solid C favoured", "325 to 650 °C": "self-limited growth"}, "°C": [100, 150, 200, 250, 300, 350, 400], "Ir in a cycle": [0, 0.012, 0.45, 0.58, 0.99, 1.6, 1.7], "Ir from the precursor alone, with no sink for its carbon": [0, 0, 0, 0, 0, 0, 0], "Ir from the precursor alone, if its residues can form solids, and its carbon graphite, with no barrier": [0, 0.017, 5.7, 8.9, 83, 1200, 8700], "C left in broken ligands by its first dose": [15, 15, 14, 12, 11, 11, 11], "at_150_°C_where_the_cycles_give_no_growth": {"left_on_each_nm2": {"H*": 5.5, "CH3C(CH)O*": 4.4, "N*": 1.6, "CHC(C)O*": 1.0}, "most_limiting_step": "CH3C(CH)O* → CH3CO* + CH*, in the dose and purge of N2H4. Its barrier on the bare face is 1.00 eV. Made ten times faster both ways, it raises the growth a few cycles later from 0.012 to 0.02, the most of 43 tried that pile up no residue. Over the last 20 of 200 more cycles the mean growth is 0.029 with that haste, and 0.0061 without."}}, "r²SCAN+rVV10": {"outcomes": {"50 to 175 °C": "no growth of Ir, with solid C favoured", "200 to 350 °C": "self-limited growth, with solid C favoured", "375 to 650 °C": "self-limited growth"}, "°C": [100, 150, 200, 250, 300, 350, 400], "Ir in a cycle": [0, 0, 0.22, 0.56, 0.74, 1.3, 1.6], "Ir from the precursor alone, with no sink for its carbon": [0, 0, 0, 0, 0, 0, 0], "Ir from the precursor alone, if its residues can form solids, and its carbon graphite, with no barrier": [0, 0, 0.027, 6.0, 8.1, 61, 810], "C left in broken ligands by its first dose": [15, 14, 15, 14, 12, 11, 11], "at_175_°C_where_the_cycles_give_no_growth": {"left_on_each_nm2": {"H*": 5.6, "CH3C(CH)O*": 4.5, "N*": 1.9, "CHC(C)O*": 1.1}, "most_limiting_step": "None was confirmed. Making CH* + C* → CHC* ten times faster both ways raises the growth a few cycles later from 0.0042 to 0.0083, the most of 45 tried that pile up no residue, but that gain fades. Over the last 20 of 200 more cycles the mean growth is 0.0046 with that haste, and 0.0034 without. No other step was followed so long."}}, "optB88-vdW": {"outcomes": {"50 to 175 °C": "no growth of Ir, with solid C favoured", "200 to 300 °C": "self-limited growth, with solid C favoured", "325 to 650 °C": "self-limited growth"}, "°C": [100, 150, 200, 250, 300, 350, 400], "Ir in a cycle": [0, 0.0069, 0.65, 0.94, 1.7, 2.0, 1.9], "Ir from the precursor alone, with no sink for its carbon": [0, 0, 0, 0.014, 0.017, 0.025, 0.064], "Ir from the precursor alone, if its residues can form solids, and its carbon graphite, with no barrier": [0, 0.005, 0.017, 9.7, 22, 330, 3900], "earlier_cycles_that_did_grow_where_the_last_doesn't,_if_ten_or_more": {"175 °C": 17}, "C left in broken ligands by its first dose": [16, 16, 15, 12, 11, 11, 11], "at_175_°C_where_the_cycles_give_no_growth": {"left_on_each_nm2": {"CH3C(CH)O*": 5.6, "H*": 3.6, "N*": 1.3}, "most_limiting_step": "CH3C(CH)O* → CH3CO* + CH*, in the dose and purge of N2H4. Its barrier on the bare face is 1.09 eV. Made ten times faster both ways, it raises the growth a few cycles later from 0.0045 to 0.17, the most of 50 tried that pile up no residue. Over the last 20 of 200 more cycles the mean growth is 0.5 with that haste, and 0.0042 without."}}, "RPBE": {"outcomes": {"50 to 175 °C": "no growth of Ir, with solid C favoured", "200 to 250 °C": "no growth of Ir", "275 to 650 °C": "self-limited growth"}, "°C": [100, 150, 200, 250, 300, 350, 400], "Ir in a cycle": [0.015, 0.013, 0.026, 0.079, 0.34, 0.58, 0.59], "Ir from the precursor alone, with no sink for its carbon": [0.014, 0.013, 0.011, 0.011, 0.011, 0.011, 0.012], "Ir from the precursor alone, if its residues can form solids, and its carbon graphite, with no barrier": [0.015, 0.013, 0.016, 0.051, 0.23, 0.89, 2.3], "C left in broken ligands by its first dose": [7.2, 6.9, 5.2, 4.6, 3.9, 3.2, 3.3], "at_250_°C_where_the_cycles_give_no_growth": {"left_on_each_nm2": {"CO*": 2.9, "N*": 2.7}, "most_limiting_step": "CO* → CO(g), in the dose and purge of N2H4. Its barrier on the bare face is 2.14 eV. Made ten times faster both ways, it raises the growth a few cycles later from 0.079 to 0.21, the most of 48 tried that pile up no residue. Over the last 20 of 200 more cycles the mean growth is 0.21 with that haste, and 0.079 without."}}, "rev-vdW-DF2, if every adsorbate crowds every other": {"50 to 150 °C": "no growth of Ir, with solid C favoured", "175 to 275 °C": "self-limited growth, with solid C favoured", "300 to 650 °C": "self-limited growth"}}, "one_simulated_cycle": {"about": "Cycle 3 of rev-vdW-DF2's simulation at 375 °C, on each nm². Only the largest amounts are given.", "doses": [{"dose": "Ir(C2H4)2(acac)", "gases_given_off_less_taken_up": {"H2(g)": 11, "CO(g)": 3.2, "Ir(C2H4)2(acac)(g)": -1.6, "C2H4(g)": 0.57, "HCN(g)": 0.085, "N2(g)": 0.075, "CH2CO(g)": 0.044}, "left_after_its_purge": {"C2*": 5.5, "N*": 0.94}}, {"dose": "N2H4", "gases_given_off_less_taken_up": {"H2(g)": 12000000, "N2H4(g)": -6200000, "N2(g)": 6200000, "NH3(g)": 2700, "NHNH(g)": 230, "HCN(g)": 6.2, "C2H4(g)": 1.8}, "left_after_its_purge": {"N*": 1.1, "C*": 0.54, "C2*": 0.12}}]}, "simulated_window_up_to_400_°C": {"rev-vdW-DF2": "325 to 400 °C", "r²SCAN+rVV10": "375 to 400 °C", "optB88-vdW": "325 to 400 °C", "RPBE": "275 to 400 °C", "agreement": "All have one, and share 375 to 400 °C.", "rev-vdW-DF2, if every adsorbate crowds every other": "300 to 400 °C", "what the precursor's own deposition leaves of each window if its carbon can also become graphite with no barrier": {"rev-vdW-DF2": "none", "r²SCAN+rVV10": "none", "optB88-vdW": "none", "RPBE": "275 °C"}, "caveat": "Within rev-vdW-DF2's window, a long dose of the precursor by itself favours solid C. It might go on decomposing on that solid, which the model can't show, so a real window may end far lower.", "solids_within_a_cycle": "At 375 °C rev-vdW-DF2 favours solid C after Ir(C2H4)2(acac), by 1.08 eV an atom. The model keeps such atoms on top, for another dose to remove, so a real film may be less pure, or that solid.", "self-limited growth, without the window's other conditions": {"rev-vdW-DF2": "175 to 400 °C", "r²SCAN+rVV10": "200 to 400 °C", "optB88-vdW": "200 to 400 °C", "RPBE": "275 to 400 °C"}}}